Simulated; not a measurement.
{"formula": "PdPtAuZn", "space_group": "F-43m", "property": "Bader charges", "method": {"name": "r²SCAN, with Bader's analysis of the density", "program": "our DFT code", "known_error": "In our tests on over 100 crystals, our DFT code's and VASP's mean charges of an element differed by 0.01 e in the median, and by about 0.3 e at most, in perchlorates, where our DFT code's match a calculation with all the electrons."}, "notes": ["A Bader charge is not an oxidation state: in a salt it's usually smaller, and in an alloy it also counts how the atoms share the space.", "Our own script averages the atoms' charges, and gives any maximum of the density on a bond between two like atoms of a non-metal or metalloid to those atoms.", "Electrons between the atoms, as in an electride, count as an atom's unless the density has a maximum there.", "The values leave out spin–orbit coupling."], "values": {"mean_charges_e": {"Pd": -0.07, "Pt": -0.42, "Au": -0.16, "Zn": 0.65}, "mean_basin_volumes_Å3": {"Pd": 15.5, "Pt": 18.2, "Au": 16.8, "Zn": 11.0}}, "structure": {"cell": {"a": 6.264}, "sites": [["Pd", "4a", 0, 0, 0], ["Pt", "4b", 0.5, 0.5, 0.5], ["Au", "4c", 0.25, 0.25, 0.25], ["Zn", "4d", 0.75, 0.75, 0.75]], "relaxed_in": "r²SCAN", "starting_structure": "a calculated one from the Alexandria database"}, "ground_state": {"method": "r²SCAN", "program": "our DFT code", "energy_above_hull_meV_per_atom": 88, "magnetic_order": "none"}, "run_times": {"this_property": ["Our DFT code, r²SCAN single point with Bader charges (4 atoms, 15×15×15 k-mesh): 11 s on 4 vCPUs (AMD EPYC)."]}}